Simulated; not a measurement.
{"formula": "Y5ScN6", "space_group": "C2/m", "property": "point defect", "of": {"defect": "interstitial Y"}, "method": {"name": "r²SCAN supercell at one k-point, searched from several starting structures in PBEsol, corrected for its size, and set against HSE06's band edges", "program": "VASP 6.6.1, with our DFT code for the band edges and the permittivity, and pydefect 0.10.1 for the correction"}, "notes": ["Charges from +3 to +1 were calculated, in a supercell of 60 atoms whose images lie 9.7 Å apart. There, at one mean-value k-point, away from Γ, VASP relaxed six defect structures with PBEsol, and then, with r²SCAN, the best at each charge that the defect held. A relaxation stops, often at its first step in the second functional, once it is predicted to gain under 4 meV more in the first or 8 meV in the second, and that gain is counted. One that runs out of steps may have up to 50 meV left. The size correction (after Kumagai and Oba) uses a static permittivity of 94 to 135 by axis.", "N₂ is taken as no richer than at 1000 K and 1 bar, and all else is at 0 K.", "Only its likeliest places were calculated, so a lower one may have been missed. Only the nearest neighbours are listed, so longer bonds may be left out."], "caution": "Some of these results are doubtful; see the notes after them.", "structure": {"cell": {"a": 5.923, "b": 10.26, "c": 5.92, "beta": 109.47}, "sites": [["Y", "2a", 0, 0, 0], ["Y", "4g", 0, 0.335, 0], ["Y", "4h", 0, 0.1669, 0.5], ["Sc", "2d", 0, 0.5, 0.5], ["N", "4i", 0.2568, 0, 0.7452], ["N", "8j", 0.2443, 0.3375, 0.7455]], "relaxed_in": "r²SCAN", "starting_structure": "a calculated one from the Alexandria database"}, "values": {"host_band_gap_eV": 1.07, "stable_charges": [3, 2, 1, 0], "further_charges_may_be_stable": true, "transition_levels": [{"charges": "+3/+2", "above_valence_band_eV": 1.06, "below_conduction_band_eV": 0.01, "kind": "shallow donor"}, {"charges": "+2/+1", "above_valence_band_eV": 1.06, "below_conduction_band_eV": 0.0, "kind": "shallow donor"}, {"charges": "+1/0", "above_valence_band_eV": 1.07, "below_conduction_band_eV": 0.0, "kind": "shallow donor"}], "formation_energy_with_fermi_level_at_valence_band_top_eV": {"+3": 2.31, "+2": 3.37, "+1": 4.43, "0": 5.5}, "formation_energy_with_fermi_level_in_mid_gap_eV": 3.91, "growth_for_these_energies": {"favours_the_defect": "most", "chemical_potentials_from_elements_at_0_K_eV": {"Y": 0.0}, "in_equilibrium_with": ["the phases into which the crystal would decompose, in its place", "elemental Y"]}, "opposite_growth": {"chemical_potentials_from_elements_at_0_K_eV": {"Y": -2.89}, "in_equilibrium_with": ["the phases into which the crystal would decompose, in its place", "N₂ gas at 1000 K and 1 bar", "solid YN from the Materials Project"], "adds_to_formation_energy_eV": 2.89}}, "ground_state": {"method": "r²SCAN", "program": "our DFT code", "energy_above_hull_meV_per_atom": 35, "magnetic_order": "none"}, "notes_on_the_results": {"notes": ["Aligned by the mean electrostatic potential, HSE06's valence-band top lies 0.47 eV below r²SCAN's, and its conduction-band bottom 0.05 eV above r²SCAN's, whose gap is 0.55 eV with the supercell's settings. Unless it is said below, a deep level stays put while those edges move, so its depth changes by that edge's shift.", "The level (+3/+2) is shallow: no deeper state of its electron was found by a search that began in PBEsol, and a hydrogen-like model with a calculated band mass of 0.23 free-electron masses binds it by under 0.01 eV. The level (+2/+1) is shallow: no deeper state of its electron was found by a search that began in PBEsol, and a hydrogen-like model with a calculated band mass of 0.23 free-electron masses binds it by under 0.01 eV. The level (+1/0) is shallow: no supercell had that charge, and a hydrogen-like model with a calculated band mass of 0.23 free-electron masses binds it by under 0.01 eV.", "At a charge of +3, it has 4 N at 2.12 to 2.21 Å and 1 Sc at 2.54 Å.", "These energies put the crystal 35 meV per atom above its competing phases of other formulas, so it is taken as level with them, which narrows the chemical potentials' range or fixes them.", "No run was made at a charge of 0, so a deeper state there isn't ruled out. No run was made at a negative charge, since the search stops where PBEsol shows no level of the defect's own for more electrons, so such a state isn't ruled out.", "The remaining notes are on the crystal's structure and ground state.", "At its size, the gap in r²SCAN is typically 20 to 40% too narrow, by our tests, and can be under half the real one."], "on_the_method": {"known_error": "This sort of defect wasn't checked systematically, but donors' levels deeper than 0.1 eV were 0.4 eV from measured ones on average, and anion vacancies' 0.6 eV; formation energies were 0.5 eV off for Schottky and Frenkel pairs, nearly all in halides, and a like calculation of neutral oxygen vacancies was 0.8 eV off."}}, "run_times": {"this_property": ["Our DFT code, r²SCAN single point (12 atoms, 4×4×4 k-mesh): 7 s on 4 vCPUs (AMD EPYC).", "Our DFT code, HSE06 single point with band energies (12 atoms, 100 k-points, bands at 5 k-points): 63 s on 16 vCPUs (AMD EPYC).", "Our DFT code, r²SCAN single point with band energies (12 atoms, 5×5×5 k-mesh, bands at 4 k-points): 13 s on 4 vCPUs (AMD EPYC).", "Our DFT code, r²SCAN DFPT Γ-point phonons, permittivity and Born charges with their ground state (12 atoms, 135 k-points, 525-point k-mesh for the density and further k-points of its own for the field's response): 1.7 min on 16 vCPUs (AMD EPYC).", "pydefect, finite-size charge corrections, 7 runs: 2 s each on 4 vCPUs (Intel Xeon), summing to 14 s.", "Its runs, timed or not, include those on the perfect crystal, and any on an element, but not those behind its hull of competing phases."]}}